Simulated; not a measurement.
{"material": "amorphous SiO₂/largely crystalline HfO₂ with an oxide layer of 50% In and 50% La, at 10.9×10¹⁴ cations/cm²", "family": "thinner and thicker dipole layers between amorphous silica and largely crystalline hafnia", "design": {"dopant": "In", "codopant": "La", "share": 50, "cations": 12}, "added_cations_1e14_per_cm2": {"In": 5.44, "La": 5.44}, "method": "Learned potentials made this structure. NEP89 quenched the two films, and PET-MAD relaxed them, and then, with every mass set to 25 u, melted the middle of the stack at 5000 K, held it at 3200 K for 4.5 ps, cooled it to 1400 K in 9 ps and then to 100 K, and relaxed it. r²SCAN at 500 eV (PAW, Γ point, dipole correction) then relaxed it for up to 12 steps, towards 0.12 eV/Å. Atoms tagged 0 stayed where the potentials put them, and those tagged 2 moved as one body. The undoped stacks' and crystalline oxides' values were calculated beforehand in the DFT code, with the same PAW files. A threshold shift is the vacuum step of a blank, which is the same stack with a layer of HfO₂, less this stack's. The blank's layer has as many cations as this one. What HSE06 adds to the blank is taken from a blank with eight. No cell was tested for whether bonds still join the silica to the hafnia.", "check_against_measurements": "At this dose the method failed its check. With La, Al and Y, mean shifts from the blank were 0.37 V off, where predicting no shift gives 0.29, though the three came out in the measured order. From the stack with no layer, which wasn't the check's zero, they were 0.20 V off. The measured values were interpolated or scaled from other doses, and the other elements and quantities are unchecked at this one. No measured shift was compared for In. Measured with La alone, in other stacks: −55 mV for each 10¹⁴/cm² (Suarez-Segovia et al., IEEE Electron Device Letters), and −0.35 V from a cap of unknown dose (Sato et al., VLSI Symposium 2008).", "limits": "There is no silicon channel, gate metal or fixed charge, and the layer was put at the interface by hand. The potentials have no explicit long-range electrostatics. PET-MAD's energies favour large dipoles more than r²SCAN's do, so it probably exaggerates differences between layers. The slab's free faces can set its gap. The melt's height is fixed by an assumed volume for each oxide, which the added thickness mostly repeats.", "note": "This is one small glass. Its step scatters from glass to glass by 0.6 to 1.2 V, depending on the layer, so only the mean of many is a prediction. A state's shares are as the DFT code divides it among the atoms, and another division would give other shares.", "zero_of_the_shifts": "The blank only adds HfO₂ to HfO₂, which should shift nothing, yet its vacuum step lies 0.41 ± 0.05 V from that of the stack with no layer, for an unknown cause. So the zero of these shifts is unsure by about that much, and those from the blank were mostly more negative than the measured ones.", "threshold_shift_of_all_cells_V": {"mean": -0.712, "standard_error": 0.066, "cells": 126, "mean_from_the_stack_with_no_layer": -0.309}, "r2SCAN": {"vacuum_step_hafnia_less_silica_eV": -1.932, "slab_gap_eV": 2.719, "highest_filled_state_shares": {"O": 0.9, "Si": 0.02, "Hf": 0.0, "In": 0.01, "La": 0.07}, "lowest_empty_state_shares": {"O": 0.53, "Si": 0.0, "Hf": 0.08, "In": 0.36, "La": 0.03}, "threshold_shift_V": 0.042, "largest_force_left_eV_per_angstrom": 0.056, "dopants": {"In": {"effective_coordination_number": 4.66, "oxygen_bond_angstrom": 2.128, "share_of_its_oxygens_on_Si": 0.32, "share_of_its_oxygens_on_Hf": 0.52}, "La": {"effective_coordination_number": 5.24, "oxygen_bond_angstrom": 2.421, "share_of_its_oxygens_on_Si": 0.46, "share_of_its_oxygens_on_Hf": 0.39}}, "Si_O_Si_bridges": 41, "oxygens_on_one_Si": 14, "O_O_bonds": 0}, "structure_from_the_learned_potentials": {"cell_angstrom": [10.5, 10.5, 31.0], "elements": "O Si O O O O O O Si Si O O O Si O O O Si O O Si O O O Si Si O Si Si Si Si O O O O O O Si Si O Si O Si O O O O O Si Si O O O Si O O O Si O O Si O Si O O Si Si O O O O O Hf O O O Hf O O O O O O O O O Hf O Hf O O O O O O O Hf O O O O O Hf O Hf O O O Hf O Hf Hf Hf O O O Hf O Hf Hf O O O Hf Hf O Hf O Hf O O Hf O O O Hf O Hf Hf Hf O Hf O O In O La O In O O O La In O O La O O O La O O La O O O La O O In In In O", "tags": "110000110001111101010001101100011000100010010101110001001001010101101000212111222211222212122122111221111212222212121111211221222122111112122111111111111111111111111111111111", "positions_angstrom": [[10.034, 3.246, 16.59], [0.754, 1.214, 9.556], [7.84, 9.416, 5.911], [8.157, 5.403, 7.7], [1.144, 0.239, 6.158], [3.814, 4.537, 5.898], [6.741, 8.954, 10.554], [6.828, 0.936, 9.929], [5.002, 1.686, 6.433], [2.759, 5.348, 6.861], [5.724, 2.92, 5.687], [8.329, 2.346, 14.684], [4.447, 10.322, 10.019], [3.108, 10.028, 10.928], [7.016, 7.591, 19.949], [6.898, 4.413, 11.946], [7.448, 3.324, 9.209], [7.229, 5.566, 10.854], [1.737, 1.59, 8.28], [2.985, 8.447, 11.072], [8.158, 5.497, 6.073], [0.932, 2.723, 5.96], [3.029, 6.828, 6.279], [8.687, 5.153, 10.136], [8.082, 8.456, 11.307], [9.995, 9.21, 8.963], [9.45, 8.649, 10.422], [9.262, 3.561, 15.168], [6.322, 9.556, 6.477], [4.019, 7.942, 6.895], [8.679, 4.283, 8.75], [5.772, 5.814, 10.056], [7.724, 6.895, 11.636], [1.177, 5.092, 6.76], [6.14, 9.698, 8.095], [0.122, 8.522, 5.915], [6.951, 10.141, 14.934], [4.744, 5.787, 8.757], [5.435, 4.437, 6.142], [9.903, 0.354, 9.013], [5.582, 3.345, 12.051], [5.652, 0.36, 5.817], [0.051, 3.935, 6.538], [3.374, 0.235, 12.4], [9.838, 3.474, 7.932], [6.26, 2.137, 12.867], [8.956, 8.503, 7.951], [1.759, 0.226, 10.381], [0.453, 9.824, 13.844], [6.194, 2.311, 9.343], [4.578, 7.365, 8.332], [5.369, 8.294, 6.063], [9.338, 4.465, 5.584], [8.111, 9.149, 14.406], [8.583, 6.984, 5.672], [2.973, 9.179, 6.804], [0.14, 2.364, 10.482], [1.333, 9.26, 6.761], [5.412, 1.902, 7.978], [3.998, 9.062, 14.356], [9.041, 8.372, 6.329], [7.741, 7.662, 14.97], [1.845, 1.586, 6.66], [8.22, 9.157, 12.757], [5.596, 4.886, 7.704], [3.408, 0.026, 13.995], [5.993, 10.059, 9.655], [3.397, 1.702, 6.25], [10.4, 0.459, 12.872], [3.217, 5.222, 8.444], [0.969, 8.95, 8.318], [6.674, 5.241, 5.443], [6.43, 7.725, 25.13], [3.191, 5.401, 18.054], [10.386, 5.987, 25.504], [4.234, 2.47, 18.128], [5.549, 7.678, 21.422], [9.529, 4.375, 19.697], [2.328, 9.483, 25.551], [5.133, 9.474, 25.5], [2.646, 4.227, 23.727], [10.427, 4.238, 23.541], [6.772, 1.847, 17.057], [3.98, 2.494, 21.84], [2.328, 5.977, 25.545], [7.902, 0.728, 23.74], [6.428, 0.726, 25.127], [7.574, 9.479, 25.557], [2.918, 2.702, 19.944], [10.433, 0.73, 23.544], [4.05, 6.07, 21.858], [10.378, 2.49, 25.495], [2.652, 0.728, 23.736], [4.135, 1.212, 14.824], [5.183, 7.72, 23.542], [7.905, 7.732, 23.746], [5.514, 0.793, 18.144], [4.392, 4.271, 19.916], [9.19, 9.429, 21.872], [5.176, 4.224, 23.534], [2.322, 2.482, 25.546], [5.444, 3.863, 15.759], [7.768, 9.516, 19.78], [4.002, 9.427, 21.907], [3.118, 5.987, 20.012], [10.435, 7.744, 23.551], [2.468, 3.387, 15.86], [7.899, 4.234, 23.734], [3.766, 5.977, 24.017], [7.569, 2.479, 25.546], [9.017, 5.982, 24.03], [1.179, 4.231, 25.124], [5.152, 4.43, 17.792], [5.182, 0.721, 23.539], [9.509, 8.061, 19.55], [5.131, 5.97, 25.496], [2.852, 9.36, 20.15], [9.308, 0.51, 19.659], [10.462, 7.906, 21.4], [0.062, 4.033, 21.384], [5.127, 2.478, 25.493], [6.783, 9.568, 18.05], [4.186, 7.806, 19.836], [1.184, 7.732, 25.134], [1.179, 0.731, 25.129], [1.21, 9.635, 21.295], [3.768, 9.478, 24.023], [7.574, 5.976, 25.555], [9.012, 2.483, 24.021], [10.163, 3.958, 13.866], [10.384, 9.49, 25.515], [3.763, 2.478, 24.016], [1.231, 2.121, 21.043], [6.845, 4.256, 18.968], [6.495, 9.529, 21.433], [10.331, 0.733, 21.378], [9.339, 2.48, 21.902], [6.424, 4.227, 25.122], [5.415, 0.818, 21.471], [9.021, 9.483, 24.035], [2.653, 7.73, 23.739], [5.591, 4.097, 21.558], [3.868, 0.659, 19.912], [9.654, 6.015, 21.768], [6.289, 1.752, 14.932], [8.499, 4.982, 15.493], [9.245, 2.256, 12.274], [4.909, 6.372, 14.434], [8.021, 5.807, 19.98], [1.566, 7.334, 20.149], [4.232, 10.174, 17.156], [6.641, 5.798, 21.62], [8.546, 2.525, 18.486], [0.61, 7.91, 18.192], [0.472, 6.358, 16.91], [5.836, 6.212, 17.14], [2.422, 1.23, 16.744], [4.309, 4.087, 12.671], [1.869, 4.531, 20.632], [5.234, 2.95, 10.481], [10.44, 6.424, 14.511], [2.034, 5.799, 14.191], [1.803, 0.025, 14.613], [3.295, 7.295, 12.944], [9.688, 9.449, 14.908], [1.556, 2.712, 18.466], [6.56, 2.463, 21.766], [5.489, 8.447, 16.214], [0.969, 8.342, 13.418], [6.656, 0.927, 19.796], [3.664, 4.456, 14.581], [1.333, 4.424, 17.222], [6.644, 5.673, 15.215], [1.77, 9.556, 18.389]]}, "structure_after_r2SCAN": {"cell_angstrom": [10.5, 10.5, 31.0], "elements": "O Si O O O O O O Si Si O O O Si O O O Si O O Si O O O Si Si O Si Si Si Si O O O O O O Si Si O Si O Si O O O O O Si Si O O O Si O O O Si O O Si O Si O O Si Si O O O O O Hf O O O Hf O O O O O O O O O Hf O Hf O O O O O O O Hf O O O O O Hf O Hf O O O Hf O Hf Hf Hf O O O Hf O Hf Hf O O O Hf Hf O Hf O Hf O O Hf O O O Hf O Hf Hf Hf O Hf O O In O La O In O O O La In O O La O O O La O O La O O O La O O In In In O", "tags": "110000110001111101010001101100011000100010010101110001001001010101101000212111222211222212122122111221111212222212121111211221222122111112122111111111111111111111111111111111", "positions_angstrom": [[9.995, 3.096, 16.464], [0.765, 1.202, 9.546], [7.84, 9.416, 5.911], [8.157, 5.403, 7.7], [1.144, 0.239, 6.158], [3.814, 4.537, 5.898], [6.738, 8.936, 10.527], [6.831, 0.933, 9.928], [5.002, 1.686, 6.433], [2.759, 5.348, 6.861], [5.724, 2.92, 5.687], [8.312, 2.191, 14.567], [4.443, 10.32, 9.975], [3.105, 9.98, 10.86], [7.03, 7.416, 19.739], [6.862, 4.408, 11.949], [7.448, 3.324, 9.209], [7.219, 5.546, 10.849], [1.737, 1.59, 8.28], [2.998, 8.398, 10.977], [8.158, 5.497, 6.073], [0.932, 2.723, 5.96], [3.029, 6.828, 6.279], [8.683, 5.147, 10.139], [8.073, 8.427, 11.275], [9.995, 9.21, 8.963], [9.45, 8.626, 10.411], [9.229, 3.418, 15.045], [6.322, 9.556, 6.477], [4.019, 7.942, 6.895], [8.679, 4.283, 8.75], [5.767, 5.809, 10.057], [7.715, 6.874, 11.632], [1.177, 5.092, 6.76], [6.14, 9.698, 8.095], [0.122, 8.522, 5.915], [6.934, 10.023, 14.891], [4.744, 5.787, 8.757], [5.435, 4.437, 6.142], [9.903, 0.354, 9.013], [5.553, 3.319, 11.992], [5.652, 0.36, 5.817], [0.051, 3.935, 6.538], [3.356, 0.184, 12.324], [9.838, 3.474, 7.932], [6.221, 2.086, 12.77], [8.956, 8.503, 7.951], [1.75, 0.179, 10.337], [0.437, 9.68, 13.745], [6.199, 2.303, 9.325], [4.578, 7.365, 8.332], [5.369, 8.294, 6.063], [9.338, 4.465, 5.584], [8.1, 9.047, 14.349], [8.583, 6.984, 5.672], [2.973, 9.179, 6.804], [0.162, 2.365, 10.458], [1.333, 9.26, 6.761], [5.412, 1.902, 7.978], [3.993, 8.898, 14.183], [9.041, 8.372, 6.329], [7.714, 7.538, 14.839], [1.845, 1.586, 6.66], [8.203, 9.146, 12.71], [5.596, 4.886, 7.704], [3.401, -0.129, 13.892], [5.993, 10.056, 9.647], [3.397, 1.702, 6.25], [10.411, 0.332, 12.784], [3.217, 5.222, 8.444], [0.969, 8.95, 8.318], [6.674, 5.241, 5.443], [6.474, 7.537, 24.909], [3.2, 5.198, 17.843], [10.431, 5.799, 25.283], [4.209, 2.278, 17.966], [5.573, 7.501, 21.204], [9.591, 4.211, 19.483], [2.372, 9.295, 25.33], [5.177, 9.286, 25.279], [2.691, 4.039, 23.506], [10.472, 4.05, 23.319], [6.727, 1.77, 16.937], [4.02, 2.324, 21.626], [2.373, 5.789, 25.324], [7.947, 0.54, 23.518], [6.473, 0.538, 24.906], [7.619, 9.291, 25.336], [2.946, 2.545, 19.753], [10.478, 0.542, 23.322], [4.087, 5.883, 21.637], [10.423, 2.302, 25.273], [2.697, 0.54, 23.515], [4.127, 1.037, 14.748], [5.228, 7.532, 23.321], [7.95, 7.544, 23.525], [5.518, 0.608, 17.978], [4.42, 4.114, 19.704], [9.226, 9.246, 21.66], [5.22, 4.036, 23.313], [2.367, 2.294, 25.325], [5.423, 3.696, 15.579], [7.798, 9.335, 19.576], [4.031, 9.22, 21.692], [3.142, 5.812, 19.782], [10.48, 7.556, 23.33], [2.401, 3.215, 15.694], [7.944, 4.046, 23.513], [3.811, 5.789, 23.796], [7.614, 2.291, 25.324], [9.062, 5.794, 23.809], [1.223, 4.043, 24.903], [5.206, 4.219, 17.619], [5.226, 0.533, 23.318], [9.521, 7.877, 19.352], [5.176, 5.782, 25.275], [2.89, 9.181, 19.927], [9.366, 0.306, 19.446], [10.495, 7.727, 21.176], [0.101, 3.84, 21.168], [5.172, 2.29, 25.272], [6.816, 9.415, 17.856], [4.211, 7.622, 19.611], [1.229, 7.544, 24.913], [1.224, 0.543, 24.907], [1.25, 9.442, 21.09], [3.813, 9.29, 23.801], [7.619, 5.788, 25.334], [9.057, 2.295, 23.799], [10.132, 3.813, 13.748], [10.429, 9.302, 25.294], [3.808, 2.29, 23.795], [1.272, 1.938, 20.862], [6.863, 4.059, 18.875], [6.52, 9.349, 21.227], [10.382, 0.542, 21.164], [9.371, 2.286, 21.671], [6.469, 4.039, 24.901], [5.458, 0.649, 21.26], [9.066, 9.295, 23.813], [2.698, 7.542, 23.518], [5.645, 3.94, 21.324], [3.914, 0.468, 19.725], [9.68, 5.83, 21.565], [6.26, 1.63, 14.811], [8.464, 4.839, 15.353], [9.22, 2.111, 12.19], [4.858, 6.253, 14.37], [8.073, 5.65, 19.769], [1.584, 7.149, 19.925], [4.223, 9.971, 17.041], [6.695, 5.636, 21.435], [8.551, 2.326, 18.356], [0.606, 7.764, 17.971], [0.463, 6.19, 16.732], [5.871, 5.995, 17.005], [2.404, 1.06, 16.607], [4.261, 4.049, 12.577], [1.908, 4.361, 20.445], [5.219, 2.962, 10.422], [10.391, 6.274, 14.331], [1.993, 5.673, 14.062], [1.802, -0.167, 14.521], [3.266, 7.124, 12.781], [9.686, 9.322, 14.837], [1.535, 2.534, 18.32], [6.587, 2.291, 21.576], [5.463, 8.258, 16.059], [0.917, 8.203, 13.276], [6.701, 0.757, 19.604], [3.6, 4.336, 14.492], [1.297, 4.253, 17.074], [6.615, 5.506, 15.024], [1.768, 9.405, 18.205]]}, "run_times": ["melt and quench of 2 cells with the learned potential PET-MAD, 64 runs (174 atoms): 2,218 to 4,965 s each on 4 vCPUs (AMD EPYC, Intel Xeon).", "r²SCAN relaxation, 128 runs (174 atoms): 149 to 1,180 s each on 16 vCPUs (AMD EPYC, Intel Xeon).", "HSE06 single point, 4 runs (174 atoms): 470 to 795 s each on 16 vCPUs (AMD EPYC, Intel Xeon)."]}